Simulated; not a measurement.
{"material": "WSi₂N₄ on SnSe₂", "family": "stacked monolayers of unlike semiconductors", "design": {"first": "SnSe2", "second": "WSi2N4"}, "what": "The band offsets of one monolayer on another. The barrier for an electron is the second sheet's conduction edge less the first's, and for a hole the first's valence edge less the second's. Where a sheet's two faces are of different elements, the one named last faces the other sheet. A polar sheet's free structure may be given either way up. No sheet's stability was tested. Structures are Cartesian, in Å.", "method": "Each free sheet is relaxed in r²SCAN+rVV10 within its structure type, after a rough relaxation in PBEsol. Its band edges against the vacuum are HSE06's, with r²SCAN's shift by spin–orbit coupling. A slightly strained common cell, relaxed in r²SCAN+rVV10, adds the dipole that joining makes. It stands for a twisted or incommensurate stack, on which the spacing and binding depend. The sheets' mixing of states and screening of each other are left out, as are excitons, and an alloy is one ordered cell. All is in VASP, without spin polarisation.", "check_against_measurements": {"summary": "No barrier for electrons was scored against a measurement in this family. Five between dichalcogenides of Mo, W or Pt were missed by 0.07 eV on average (Baranowski 2017, Li 2021, Catanzaro 2023, Zhao 2024, Zhang 2025). The one that was found for another sheet, from MoS₂ into BN, is converted from two measurements for holes that disagree (Xing 2020, Huberich 2026), and the calculation is 1.3 eV under their mean. The barrier for holes failed its check, mostly through doubtful measurements that it missed by up to 2.8 eV, as from WSe₂ into SnS₂ (Zribi 2019). It was 0.4 to 0.5 eV too small into BN from three dichalcogenides (Ulstrup 2019, Sushko 2020, Magorrian 2022), and 0.4 too large from MoSe₂ into PbI₂ (Xiao 2020). From WS₂ into GaS it is 0.97 eV, against 0.58 for stoichiometric GaS and 0.92 for a sulphur-poor film (Lu 2021). The least change below is a guess from those misses. No binding energy was checked.", "properties": {"barrier for electrons": {"bar": "unchecked", "least_change_taken_as_resolved": "0.6 eV"}}, "failed": {"barrier for holes": "an error in a change of 1.12 eV, against a bar of 0.35 and 1.07 for predicting no change, mostly through three doubtful measurements among nine"}}, "caution": "Some of these results are doubtful; see the notes after them.", "first": {"name": "SnSe2", "formula": "SnSe2", "structure_type": "octahedra, like CdI₂", "edges_against_the_facing_vacuum_eV": {"r2SCAN": {"valence": -6.34, "conduction": -5.214}, "HSE06": {"valence": -6.574, "conduction": -5.08}, "HSE06_with_spin_orbit_shift": {"valence": -6.52, "conduction": -5.068}}, "edges_in_this_cell's_zone": ["Γ", "M"], "gap_eV": 1.452, "least_direct_gap_eV": 1.83, "vacuum_rise_from_far_to_facing_side_eV": -0.0, "before_relaxing": {"symbols": ["Se", "Sn", "Se"], "cell": [[3.7037, 0.0, 0.0], [-1.85185, 3.207498, 0.0], [0.0, 0.0, 16.922763]], "positions": [[-0.0, 2.138332, 7.0], [0.0, 0.0, 8.461381], [1.85185, 1.069166, 9.922763]]}, "relaxed": {"symbols": ["Se", "Sn", "Se"], "cell": [[3.819432, 0.0, 0.0], [-1.909716, 3.307725, 0.0], [0.0, 0.0, 17.158352]], "positions": [[-0.0, 2.20515, 7.0], [-0.0, 0.0, 8.579176], [1.909716, 1.102575, 10.158352]]}}, "second": {"name": "WSi2N4", "formula": "WSi2N4", "structure_type": "seven planes, like MoSi₂N₄", "edges_against_the_facing_vacuum_eV": {"r2SCAN": {"valence": -5.199, "conduction": -2.913}, "HSE06": {"valence": -5.583, "conduction": -2.824}, "HSE06_with_spin_orbit_shift": {"valence": -5.598, "conduction": -2.868}}, "edges_in_this_cell's_zone": ["Γ", "K"], "gap_eV": 2.73, "least_direct_gap_eV": 2.76, "vacuum_rise_from_far_to_facing_side_eV": 0.0, "before_relaxing": {"symbols": ["N", "Si", "N", "W", "N", "Si", "N"], "cell": [[2.9484, 0.0, 0.0], [-1.4742, 2.553389, 0.0], [0.0, 0.0, 21.318539]], "positions": [[1.4742, 0.85113, 7.0], [0.0, 1.70226, 7.643982], [0.0, 1.70226, 9.463982], [0.0, 0.0, 10.659269], [0.0, 1.70226, 11.854557], [0.0, 1.70226, 13.674557], [1.4742, 0.85113, 14.318539]]}, "relaxed": {"symbols": ["N", "Si", "N", "W", "N", "Si", "N"], "cell": [[2.895136, 0.0, 0.0], [-1.447568, 2.507261, 0.0], [0.0, 0.0, 20.969224]], "positions": [[1.447568, 0.835754, 7.0], [0.0, 1.671507, 7.492922], [0.0, 1.671507, 9.227917], [0.0, -0.0, 10.484612], [0.0, 1.671507, 11.741307], [0.0, 1.671507, 13.476302], [1.447568, 0.835754, 13.969224]]}}, "alignment": "type II, with electrons in SnSe₂ and holes in WSi₂N₄, 0.66 eV apart", "barriers_from_first_into_second_eV": {"electron": 2.067, "hole": -0.788}, "stack": {"principal_strains": [[0.0014, 0.0014], [-0.0014, -0.0014]], "spacing_A": 3.421, "rigid_binding_meV_per_A2": 16.06, "rise_of_second_sheet_by_the_dipole_eV": -0.133, "before_relaxing": {"symbols": ["Se", "Sn", "Se", "Se", "Sn", "Se", "Se", "Sn", "Se", "Se", "Sn", "Se", "N", "Si", "N", "W", "N", "Si", "N", "N", "Si", "N", "W", "N", "Si", "N", "N", "Si", "N", "W", "N", "Si", "N", "N", "Si", "N", "W", "N", "Si", "N", "N", "Si", "N", "W", "N", "Si", "N", "N", "Si", "N", "W", "N", "Si", "N", "N", "Si", "N", "W", "N", "Si", "N"], "cell": [[7.649344, 0.0, 0.0], [-3.824672, 6.624526, 0.0], [0.0, 0.0, 27.259576]], "positions": [[-0.0, 2.208175, 7.0], [0.0, 0.0, 8.579176], [1.912336, 1.104088, 10.158352], [-1.912336, 5.520438, 7.0], [-1.912336, 3.312263, 8.579176], [-0.0, 4.416351, 10.158352], [3.824672, 2.208175, 7.0], [3.824672, 0.0, 8.579176], [5.737008, 1.104088, 10.158352], [1.912336, 5.520438, 7.0], [1.912336, 3.312263, 8.579176], [3.824672, 4.416351, 10.158352], [3.041908, 3.639989, 20.259576], [4.134672, 2.378176, 19.766654], [4.134672, 2.378176, 18.031659], [4.681054, 3.955443, 16.774964], [4.134672, 2.378176, 15.518269], [4.134672, 2.378176, 13.783274], [3.041908, 3.639989, 13.290352], [3.58829, 0.800907, 20.259576], [0.856382, 6.163619, 19.766654], [0.856382, 6.163619, 18.031659], [5.227435, 1.116361, 16.774964], [0.856382, 6.163619, 15.518269], [0.856382, 6.163619, 13.783274], [3.58829, 0.800907, 13.290352], [0.31, 4.58635, 20.259576], [1.402763, 3.324536, 19.766654], [1.402763, 3.324536, 18.031659], [1.949145, 4.901804, 16.774964], [1.402763, 3.324536, 15.518269], [1.402763, 3.324536, 13.783274], [0.31, 4.58635, 13.290352], [0.856382, 1.747268, 20.259576], [1.949145, 0.485454, 19.766654], [1.949145, 0.485454, 18.031659], [2.495527, 2.062722, 16.774964], [1.949145, 0.485454, 15.518269], [1.949145, 0.485454, 13.783274], [0.856382, 1.747268, 13.290352], [-2.421909, 5.532711, 20.259576], [-1.329145, 4.270897, 19.766654], [-1.329145, 4.270897, 18.031659], [-0.782764, 5.848165, 16.774964], [-1.329145, 4.270897, 15.518269], [-1.329145, 4.270897, 13.783274], [-2.421909, 5.532711, 13.290352], [5.773817, 2.693629, 20.259576], [6.866581, 1.431815, 19.766654], [6.866581, 1.431815, 18.031659], [-0.236382, 3.009082, 16.774964], [6.866581, 1.431815, 15.518269], [6.866581, 1.431815, 13.783274], [5.773817, 2.693629, 13.290352], [2.495527, 6.479072, 20.259576], [3.58829, 5.217258, 19.766654], [3.58829, 5.217258, 18.031659], [0.31, 0.17, 16.774964], [3.58829, 5.217258, 15.518269], [3.58829, 5.217258, 13.783274], [2.495527, 6.479072, 13.290352]]}, "relaxed": {"symbols": ["Se", "Sn", "Se", "Se", "Sn", "Se", "Se", "Sn", "Se", "Se", "Sn", "Se", "N", "Si", "N", "W", "N", "Si", "N", "N", "Si", "N", "W", "N", "Si", "N", "N", "Si", "N", "W", "N", "Si", "N", "N", "Si", "N", "W", "N", "Si", "N", "N", "Si", "N", "W", "N", "Si", "N", "N", "Si", "N", "W", "N", "Si", "N", "N", "Si", "N", "W", "N", "Si", "N"], "cell": [[7.649344, 0.0, 0.0], [-3.824672, 6.624526, 0.0], [0.0, 0.0, 27.548564]], "positions": [[0.000319, 2.207505, 7.000761], [0.000269, -0.000546, 8.579042], [1.913901, 1.102783, 10.159031], [-1.912396, 5.520628, 7.0], [-1.911644, 3.312222, 8.578842], [-0.001477, 4.415293, 10.156743], [3.824648, 2.208601, 7.001159], [3.823824, 0.000213, 8.578854], [5.736999, 1.104997, 10.159072], [1.912148, 5.520483, 7.001021], [1.912423, 3.312606, 8.578639], [3.824966, 4.417919, 10.158735], [3.042033, 3.640124, 20.548564], [4.134642, 2.378064, 20.054464], [4.13457, 2.378197, 18.319853], [4.681073, 3.955182, 17.062076], [4.13461, 2.378014, 15.804594], [4.134501, 2.378299, 14.070027], [3.040147, 3.638477, 13.580465], [3.58861, 0.800714, 20.548005], [0.856313, 6.163578, 20.053872], [0.856225, 6.16389, 18.319992], [5.22732, 1.116437, 17.062393], [0.856566, 6.164146, 15.805787], [0.856693, 6.164286, 14.072094], [3.588861, 0.800896, 13.57798], [0.309623, 4.586249, 20.548182], [1.40291, 3.324653, 20.054585], [1.403049, 3.324419, 18.320233], [1.949141, 4.901835, 17.062395], [1.403005, 3.324576, 15.806005], [1.402257, 3.324601, 14.072327], [0.311177, 4.587079, 13.585565], [0.856463, 1.746942, 20.548152], [1.949182, 0.485417, 20.05398], [1.948837, 0.48559, 18.319814], [2.495565, 2.062878, 17.061992], [1.948831, 0.48544, 15.804196], [1.948819, 0.485983, 14.068941], [0.854874, 1.748476, 13.579681], [-2.421727, 5.53306, 20.547938], [-1.329292, 4.270802, 20.053864], [-1.329308, 4.27065, 18.31993], [-0.78304, 5.848223, 17.061949], [-1.329288, 4.270862, 15.805359], [-1.328173, 4.270937, 14.071298], [-2.421206, 5.532507, 13.577575], [5.773985, 2.693807, 20.548062], [-0.782713, 1.431852, 20.054564], [-0.78282, 1.431794, 18.319966], [-0.236349, 3.008998, 17.062465], [-0.782762, 1.431693, 15.804769], [-0.783244, 1.431497, 14.069855], [5.773801, 2.694846, 13.578211], [2.495291, 6.479234, 20.547989], [3.588434, 5.217481, 20.054604], [3.588225, 5.217149, 18.319982], [0.309965, 0.169928, 17.062338], [3.588614, 5.216889, 15.804739], [3.588612, 5.216098, 14.069941], [2.495896, 6.477624, 13.579227]]}}, "notes_on_the_results": {"warnings": ["Whatever its alignment is said to be, the junction has next to no gap, by HSE06's or r²SCAN's edges or at the k-points of the strained stack. Electrons can then cross between the sheets, which the stack's coarse k-mesh counts badly, so the dipole, the barriers and the type of alignment are unreliable."]}, "run_times": ["r²SCAN+rVV10 relaxation of a free sheet in VASP, on 8×8 k-points (3 atoms): 211 s on 16 vCPUs (AMD EPYC).", "r²SCAN and HSE06 bands of a free sheet in VASP, on 12×12 k-points (3 atoms): 139 s on 16 vCPUs (Intel Xeon).", "r²SCAN bands of a free sheet with spin–orbit coupling in VASP, on 24×24 k-points (3 atoms): 206 s on 16 vCPUs (AMD EPYC).", "r²SCAN+rVV10 relaxation of a free sheet in VASP, on 11×11 k-points (7 atoms): 219 s on 16 vCPUs (AMD EPYC).", "r²SCAN and HSE06 bands of a free sheet in VASP, on 18×18 k-points (7 atoms): 476 s on 16 vCPUs (Intel Xeon).", "r²SCAN bands of a free sheet with spin–orbit coupling in VASP, on 36×36 k-points (7 atoms): 925 s on 16 vCPUs (AMD EPYC).", "r²SCAN+rVV10 search for the stack's spacing in VASP, on 3×3 k-points (61 atoms): 1,699 s on 16 vCPUs (Intel Xeon).", "r²SCAN+rVV10 relaxation of the stack in VASP, on 3×3 k-points (61 atoms): 736 s on 16 vCPUs (AMD EPYC).", "r²SCAN+rVV10 energy and dipole of the stack in VASP, on 3×3 k-points (61 atoms): 708 s on 16 vCPUs (AMD EPYC).", "r²SCAN+rVV10 energy and dipole of the stack's lower sheet in VASP, on 3×3 k-points (12 atoms): 175 s on 16 vCPUs (AMD EPYC).", "r²SCAN+rVV10 energy and dipole of the stack's upper sheet in VASP, on 3×3 k-points (49 atoms): 444 s on 16 vCPUs (Intel Xeon)."]}